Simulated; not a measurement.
{"material": "amorphous Mg₄₀Si₃₆La₂₄ oxynitride with 26% N", "family": "silicate, aluminate and oxynitride glasses", "design": {"Al": 0, "Mg": 40, "Sr": 0, "La": 24, "Y": 0, "Sc": 0, "Ta": 0, "Ti": 0, "nitrogen": 26}, "nominal_atomic_percent": {"Mg": 17.32, "Si": 15.59, "La": 10.39, "O": 41.96, "N": 14.74}, "method": "A learned potential (a NEP fitted to r²SCAN) cooled 16 melts of about 399 atoms from 3798 K at 7 K/ps in LAMMPS. Anions were kept from pairing in the melts, and any percentage of N in the name is of the anions. The densities and neighbours are the potential's, at 300 K, over the 16 that stayed amorphous. The mean coordination counts the anions around a cation, which lie within 3.2 Å of La, 2.7 Å of Mg and 2.1 Å of Si, or 0.1 Å more for nitrogen. The neighbours are counted in the same way. The rest are means over small cells, which the potential quenched faster. r²SCAN in the DFT code relaxed the atoms without spin, in a cell whose volume the potential had set, and HSE06 was run on the result. A gap lies between a cell's highest filled and lowest empty levels at Γ, so tail and defect states count. The formation energy is from the elements' crystals and O₂ and N₂ molecules, with no correction. The quench is many orders of magnitude faster than any real melt's, and the glass has no hydrogen or pores, so a deposited film may be denser or lighter. This composition may crystallise, unmix or lose nitrogen when it is really melted.", "check_against_measurements": {"summary": "This method's density was compared with 56 measurements on bulk silicate, aluminate and oxynitride glasses, of which 23 were new after the potential's last refit. It was 4% low on average and 11% low at worst, in the only glass with Ta, and a change between two glasses was off by 3.7% (root mean square). Only one glass had Ti, and every one with nitrogen also had Mg, Sr, Sc, Y or La. The number density is the same quantity over the known mean mass, so it has the same errors. No deposited film was compared, and nor was any gap, formation energy or coordination number.", "properties": {"density": {"bar": "met", "least_change_taken_as_resolved": "8%"}, "number density": {"bar": "met", "least_change_taken_as_resolved": "8%"}}}, "density_g_per_cm3": {"mean": 3.999, "standard_error": 0.008}, "atoms_per_nm3": {"mean": 75.735, "standard_error": 0.122}, "mean_coordination": {"mean": 5.018, "standard_error": 0.013}, "formation_energy_ev_per_atom": {"mean": -2.591, "standard_error": 0.012}, "r2scan_gap_ev": {"mean": 3.054, "standard_error": 0.089}, "hse06_gap_ev": {"mean": 3.923, "standard_error": 0.093}, "each_glass_density_g_per_cm3": [3.984, 3.953, 4.01, 4.048, 3.971, 4.021, 3.967, 3.966, 4.036, 3.982, 4.008, 4.023, 3.981, 4.008, 3.956, 4.066], "neighbours": {"La": {"O": {"number": 5.479, "distance_angstrom": 2.575}, "N": {"number": 1.608, "distance_angstrom": 2.684}}, "Mg": {"O": {"number": 3.671, "distance_angstrom": 2.076}, "N": {"number": 1.022, "distance_angstrom": 2.198}}, "Si": {"O": {"number": 2.308, "distance_angstrom": 1.659}, "N": {"number": 1.692, "distance_angstrom": 1.718}}}, "small_cells": {"asked": 6, "relaxed": 6, "with_hse06": 6, "whose_relaxation_ended_early": 0, "with_crystalline_order": 0}, "run_times": ["a learned potential's quench at 7 K/ps in LAMMPS, 4 melts to a run, 4 runs (399 to 402 atoms): 3,974 to 4,775 s each on 4 vCPUs (AMD EPYC).", "a learned potential's quench of 6 small cells in LAMMPS (81 atoms): 361 s on 4 vCPUs (AMD EPYC).", "r²SCAN relaxation, 6 runs (78 to 81 atoms): 42 to 61 s each on 16 vCPUs (AMD EPYC).", "r²SCAN single point, 6 runs (78 to 81 atoms): 7 to 25 s each on 16 vCPUs (AMD EPYC, Intel Xeon).", "HSE06 single point, 6 runs (78 to 81 atoms): 20 to 26 s each on 16 vCPUs (AMD EPYC)."]}